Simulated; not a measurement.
{"formula": "MgTiO3", "space_group": "R-3", "property": "the phonon spectrum, its stability, and the vibrational entropy and zero-point energy", "method": {"name": "harmonic phonons, starting from the crystal as relaxed in r²SCAN", "program": "dft", "settings": {"functional": "r2SCAN"}, "run_in": "r²SCAN", "as_run": ["Harmonic phonons with r²SCAN, by frozen waves at 4 distinct wavevectors, interpolated by phonopy from a superlattice that is at least 10 Å across. The LO–TO splitting is from Born charges and ε∞ found by perturbation theory with r²SCAN."], "by_quantity": ["standard entropy: r²SCAN, harmonic, at 298 K", "heat capacity: r²SCAN, harmonic, at constant volume, at 298 K", "highest phonon at Γ without LO–TO splitting: r²SCAN, harmonic"], "in_general": "Force constants come from frozen waves, after relaxing the crystal again if the functional is another, and the LO–TO splitting from Born charges. Anharmonicity is left out, so a structure that heat keeps stable can have imaginary modes. Soft modes depend strongly on the cell, and therefore on the functional. Nine in ten simple crystals' entropies lie within 6% of measured ones (76 tests; CRC Handbook; Robie and Hemingway, 1995). The DFT code gives the forces and Born charges. Our own scripts find the force constants and frequencies at the calculated wavevectors. phonopy interpolates between them, and the scripts sum over its modes."}, "notes": ["Harmonic phonons with r²SCAN, by frozen waves at 4 distinct wavevectors, interpolated by phonopy from a superlattice that is at least 10 Å across. The LO–TO splitting is from Born charges and ε∞ found by perturbation theory with r²SCAN.", "Dispersion: every mode's frequency in cm⁻¹ along three lines from Γ, in the reciprocal axes of the conventional cell, up to the wave that doubles the primitive cell. A point with * is interpolated. At ζ = 0 the modes have the field of a long wave along that line."], "values": {"has_no_imaginary_phonon_by_r²SCAN": true, "lowest_optical_phonon_at_Γ_(negative_if_imaginary)_by_r²SCAN_in_cm⁻¹": 227, "highest_phonon_at_Γ_without_the_LO_shift_by_r²SCAN_in_cm⁻¹": 717, "lowest_phonon_among_the_waves_that_double_the_cell_(negative_if_imaginary)_by_r²SCAN_in_cm⁻¹": 133, "most_imaginary_phonon_(negative_or_0_if_there_is_none)_by_r²SCAN_in_cm⁻¹": 0, "top_of_the_phonon_spectrum_by_r²SCAN_in_cm⁻¹": 815, "mean_phonon_frequency_by_r²SCAN_in_cm⁻¹": 404, "ratio_of_the_lowest_phonon_gap's_upper_edge_to_its_lower_(1_if_there_is_no_gap)_by_r²SCAN": 1, "zero-point_energy_by_r²SCAN_in_meV_per_atom": 75.1, "vibrational_entropy_at_298_K_by_r²SCAN_in_J/(K·mol_of_atoms)": 14.8, "harmonic_heat_capacity_at_298_K_by_r²SCAN_in_J/(K·mol_of_atoms)": 18.1}, "structure": {"cell": {"a": 5.054, "c": 13.879}, "sites": [["Mg", "6c", 0, 0, 0.1454], ["Ti", "6c", 0, 0, 0.356], ["O", "18f", 0.0177, 0.3717, 0.92]], "relaxed_in": "r²SCAN", "starting_structure": "a measured one from the Crystallography Open Database"}, "notes_on_the_results": {"notes": ["Stability: no mode is imaginary at the wavevectors that were calculated, and the interpolation finds none between them, though it can miss a weak instability to a uniform strain.", "At Γ the optical modes are at 227, 269 (×2), 287 (×2), 307, 310, 324 (×2), 326 (×2), 353 (×2), 398, 410, 446 (×2), 487 (×2), 494, 506, 553 (×2), 648 (×2), 713 and 717 cm⁻¹. That is without the field of a longitudinal wave, with which the highest is 815 cm⁻¹. No mode elsewhere is higher.", "On the zone's boundary, where a wave doubles the cell, the lowest mode at each point is 133 cm⁻¹ at q = (0, 1/2, 1), 134 cm⁻¹ at q = (1/2, 0, 1/2) and 141 cm⁻¹ at q = (0, 0, 3/2). The softest has 75% of its kinetic energy on Ti and 17% on O. Ti moves furthest. Here q is in the reciprocal axes of the conventional cell.", "The spectrum has no gap wider than 6 cm⁻¹.", "The mean frequency is 404 cm⁻¹. By element it is 317 for Mg, 333 for Ti and 456 for O. At 298 K the root-mean-square displacement along one axis, averaged over all directions, is 0.072 Å for Mg, 0.061 Å for Ti and 0.070 Å for O.", "The zero-point energy is 75.1 meV per atom, and the vibrational free energy, with it, is 57 meV per atom at 298 K, −14 at 600 K and −162 at 1000 K. At 298 K the entropy is 14.8 and the heat capacity at constant volume 18.1 J/(K·mol of atoms), which is 73% of 3R. These leave out anharmonicity and thermal expansion.", "Along (ζ, 0, 0), ζ = 0: 0 (×3), 227, 269, 287 (×3), 307, 310, 324 (×2), 326, 353 (×2), 393, 398, 410, 446, 487 (×2), 494, 496, 506, 553, 648 (×2), 713, 717, 815; ζ = 3/4*: 114, 155, 190, 205, 225, 239, 266, 285, 295, 309, 316, 329, 347, 353, 363, 375, 395, 411, 440, 450, 467, 484, 518, 559, 587, 604, 655, 667, 729, 783; ζ = 3/2: 133, 185, 199, 206, 224, 257, 258, 268, 285, 300, 300, 317, 346, 351, 371, 379, 400, 409, 420, 436, 466, 477, 522, 535, 613, 631, 652, 690, 740, 763.", "Along (ζ, ζ, 0), ζ = 0: as above; ζ = 1/3*: 144, 182, 185, 197, 216, 228, 266, 287, 289, 307, 320, 346, 350, 358, 368, 368, 387, 409, 418, 431, 461, 486, 498, 527, 594, 626, 668, 702, 753, 760; ζ = 1/2: 133, 185, 199, 206, 224, 257, 258, 268, 285, 300, 300, 317, 346, 351, 371, 379, 400, 409, 420, 436, 466, 477, 522, 535, 613, 631, 652, 690, 740, 763.", "Along (0, 0, ζ), ζ = 0: 0 (×3), 227, 269 (×2), 287 (×2), 307, 324 (×2), 326 (×2), 353 (×2), 382, 398, 439, 446 (×2), 487 (×2), 494, 553 (×2), 623, 648 (×2), 717, 785; ζ = 3/4*: 86 (×2), 148, 224, 230 (×2), 287, 290 (×2), 320 (×2), 347 (×2), 365, 371 (×2), 381, 429 (×2), 437, 490 (×2), 508, 569 (×2), 618, 636 (×2), 722, 785; ζ = 3/2: 141 (×2), 189 (×2), 224, 226, 279, 282 (×2), 316, 329 (×2), 370 (×2), 376 (×2), 376, 411 (×2), 440, 491 (×2), 515, 603 (×2), 605 (×2), 614, 726, 785."]}, "run_times": {"this_calculation": ["r²SCAN single point, 48 runs: from 7 s (10 atoms, 128 k-points) to 61 s (20 atoms, 64 k-points) on 4 vCPUs (Intel Xeon), summing to 27 min.", "r²SCAN DFPT permittivity and Born charges with their ground state (10 atoms, 98 k-points): 93 s on 16 vCPUs (Intel Xeon).", "phonopy, phonon spectrum and thermal properties from given force constants (10 atoms): 5 s on 4 vCPUs (AMD EPYC).", "phonopy, phonon dispersion from given force constants (10 atoms): 1 s on 4 vCPUs (AMD EPYC).", "Together these used 2.2 vCPU-hours."]}}